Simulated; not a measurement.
{"formula": "Sr3Ga2Si2", "space_group": "Immm", "property": "orbital make-up of the electronic states", "method": {"name": "r²SCAN, with Löwdin's projections of the states", "program": "our DFT code", "known_error": "In our tests on 61 crystals, our DFT code and VASP agreed within 0.05 eV on a centre and 1 point on a share nine times in ten, but another choice of orbitals often changes a share by 10 to 60% of itself, and typically moves a centre by 0.1 eV, or by 0.3 for an early metal's d and 0.7 for a metal's p."}, "notes": ["Our DFT code projects the states on free atoms' orbitals, made orthogonal by Löwdin's method, and our own script averages over energy, so counts and shares are approximate.", "A shell's centre is the mean energy of the middle 80% of its filled states, over all its element's atoms, and its marks are the means around their 10% and 90% points. Its count includes its share of the bonds, so a formally empty shell has one too.", "Energies are from the Fermi level, and states are counted down to −17 eV. A shell may have gaps between its marks, so its centre is a mean and needn't be a level. Weight in a distant band can pull a mark far out, and the centre too.", "Densities of states are of both spins, and are converged to about 5%, except beside narrow peaks and in dips. Those at the Fermi level are averaged over about 0.1 eV, so beside a steep edge they take in its tail.", "The rest of the states lies in shells that aren't named, such as most elements' outer s, or in no orbital, as between the atoms. Most metals' empty p shells aren't projected on, so their neighbours' counts and shares take in part of that weight.", "The empty d shell of Sr is projected on for the shares, and not for the counts.", "The d shell of Sr is wide enough to take in part of the neighbours' states, so its weight at the Fermi level can be too high."], "values": {"filled_shells": {"Ga 4s": {"electrons_per_atom": 1.2, "centre_eV": -7.0, "lower_mark_eV": -9.3, "upper_mark_eV": -3.4}, "Ga 4p": {"electrons_per_atom": 2.6, "centre_eV": -2.83, "lower_mark_eV": -7.5, "upper_mark_eV": -0.7}, "Si 3p": {"electrons_per_atom": 3.7, "centre_eV": -2.1, "lower_mark_eV": -4.8, "upper_mark_eV": -0.9}}, "states_at_the_fermi_level_per_eV_per_atom": 0.27, "mean_states_per_eV_per_atom_in_ranges_from_the_fermi_level": {"−1.5 to 0 eV": 0.44, "−0.3 to 0 eV": 0.25, "0 to 0.3 eV": 0.27, "0 to 1.5 eV": 0.47}, "shares_at_the_fermi_level_percent": {"Sr 4d": 55, "Ga 4p": 21, "Si 3p": 15, "Ga 4s": 4, "the rest": 5}, "states_at_the_fermi_level_per_eV_per_atom_of_its_element": {"Sr 4d": 0.35, "Ga 4s": 0.038, "Ga 4p": 0.2, "Si 3p": 0.14}}, "structure": {"cell": {"a": 4.162, "b": 4.788, "c": 18.932}, "sites": [["Sr", "2a", 0, 0, 0], ["Sr", "4j", 0.5, 0, 0.1833], ["Ga", "4i", 0, 0, 0.4353], ["Si", "4j", 0.5, 0, 0.3629]], "relaxed_in": "r²SCAN", "starting_structure": "a calculated one, made by putting other elements into a structure from the Materials Project or the Crystallography Open Database and relaxing it with the learned potential PET-OMat"}, "ground_state": {"method": "r²SCAN", "program": "our DFT code", "energy_above_hull_meV_per_atom": 0, "magnetic_order": "none"}, "notes_on_the_results": {"notes": ["Within 1.5 eV of the Fermi level the density of states, per eV and atom and averaged over about 0.1 eV, is highest (0.75) at −1.25 eV. It stays above half of that from −2.88 to −0.68 eV, which reaches beyond those 1.5 eV. Within 1.5 eV of the Fermi level it is lowest (0.21) at −0.35 eV."]}, "run_times": {"this_property": ["Our DFT code, r²SCAN single point with density of states, 2 runs (7 atoms, 9×9×9 k-mesh, 16×16×16 k-mesh for the density of states): 30 to 33 s each on 16 vCPUs (AMD EPYC).", "Of these, the runs added for the analysis of the shells (methods run: r²SCAN) used 8.0 vCPU-minutes.", "Of these, the runs added for the analysis of the Fermi level (methods run: r²SCAN) used 8.8 vCPU-minutes.", "A calculation may also rest on runs that weren't added for it."]}}